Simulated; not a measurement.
{"formula": "Nb2O5", "space_group": "C2/m", "property": "point defect", "of": {"defect": "Ti on Nb's site"}, "method": {"name": "HSE06 supercell at one k-point, with the atoms relaxed from where r²SCAN left them after a search in PBEsol, and corrected for its size", "program": "VASP 6.6.1, with our DFT code for the band gap and the permittivities, and pydefect 0.10.1 for the correction", "known_error": "Only two deep acceptors' levels were checked, which were 0.06 and 0.13 eV deeper than measured; those tests had no relaxation in the hybrid."}, "notes": ["Charges from +3 to −1 were calculated, in a supercell of 63 atoms whose images lie 9.5 Å apart. There, at one mean-value k-point, away from Γ, VASP relaxed 38 defect structures with PBEsol, and then, with r²SCAN, the best at each charge that the defect held. A relaxation stops, often at its first step in the second functional, once it is predicted to gain under 4 meV more in the first or 8 meV in the second, and that gain is counted. One that runs out of steps may have up to 50 meV left. The size correction (after Kumagai and Oba) uses a static permittivity of 12 to 27 by axis.", "The remaining notes are on the crystal's structure and ground state.", "The gap in r²SCAN is typically 20 to 30% too narrow, by our tests."], "caution": "Some of these results are doubtful; see the notes after them.", "values": {"stable_charges": null, "transition_levels": null}, "structure": {"cell": {"a": 12.895, "b": 3.824, "c": 3.983, "beta": 90.7}, "sites": [["Nb", "4i", 0.1463, 0, 0.0664], ["O", "2a", 0, 0, 0], ["O", "4i", 0.1487, 0, 0.512], ["O", "4i", 0.3152, 0, 0.996]], "relaxed_in": "r²SCAN", "starting_structure": "a calculated one from the Materials Project"}, "ground_state": {"method": "r²SCAN", "program": "our DFT code", "energy_above_hull_meV_per_atom": 8, "magnetic_order": "none"}, "notes_on_the_results": {"notes": ["VASP then relaxed the perfect cell and five of the defect's structures in HSE06, on the same lattice. The perfect cell's atoms moved by up to 0.03 Å, which gained 0.10 eV, and the defect's structures were given the same moves beforehand. The valence-band top is the perfect cell's highest level, moved by r²SCAN's step from its k-point to the true top. The gap of 3.81 eV is HSE06's by our DFT code on r²SCAN's structure, plus the 0.09 eV by which relaxing widened it at the cell's k-point.", "With r²SCAN, VASP also ran the states that are stable or nearly so in a larger supercell, of 140 atoms whose images lie 12.9 Å apart, but not every run there finished and came to rest. So they all keep the first cell's energies.", "Its levels in HSE06 aren't settled, since not every run finished soundly.", "Counting from the valence-band top, the study from r²SCAN's energies, in HSE06's gap of 3.72 eV on r²SCAN's structure, has (+2/+1) at 1.10 eV; (+1/−1) at 1.24 eV.", "These further numbers aren't settled. By HSE06's own states, at +2, +1, 0 and −1, (+2/+1) lies 1.21 eV above the valence-band top, and (+1/−1) lies 1.37 eV above the valence-band top.", "The remaining notes are on the crystal's structure and ground state.", "The crystal lies 8 meV per atom above another structure of this formula, a measured one (COD 1528678) in space group C2/c."]}, "run_times": {"this_property": ["Our DFT code, r²SCAN single point (7 atoms, 100 k-points): 2 s on 4 vCPUs (AMD EPYC 9R45).", "Our DFT code, HSE06 single point with band energies (7 atoms, 100 k-points, bands at 3 k-points): 19 s on 16 vCPUs (AMD EPYC).", "Our DFT code, r²SCAN single point with band energies (7 atoms, 192 k-points, bands at 4 k-points): 5 s on 4 vCPUs (Intel Xeon Platinum 8488C).", "Our DFT code, r²SCAN DFPT Γ-point phonons, permittivity and Born charges with their ground state (7 atoms, 100 k-points, further k-points of its own for the field's response): 43 s on 4 vCPUs (Intel Xeon 6975P-C).", "pydefect, finite-size charge corrections, 45 runs: 2 s each on 4 vCPUs, summing to 90 s.", "Its runs, timed or not, include those on the perfect crystal, and the semilocal search for the defect's structures."]}}